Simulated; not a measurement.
{"formula": "AgZn2F6", "space_group": "P4_2/mnm", "property": "effective masses", "method": {"name": "r²SCAN without spin–orbit coupling or phonons, as the bare bands' conductivity masses, averaged over each edge's carriers at 300 K", "program": "The DFT code and BoltzTraP2 26.3.1", "known_error": "We have no test on magnets or on bands as narrow as its electrons' and holes', whose masses depend strongly on the functional, and whose real carriers often hop as small polarons."}, "notes": ["A carrier's mass is the harmonic mean over directions.", "The distance to the next band is the least at one k-point, among the states within 0.1 eV of the edge.", "The masses are averaged over magnetic domains.", "The moments are held in their order, which a real crystal may have lost at 300 K. Another order, even of nearly the same energy, can halve or double a heavy mass.", "Values are capped at 50 mₑ. A heavier mass is only rough, and the interpolation's noise can make it far too light.", "The remaining notes are on the crystal's structure and ground state.", "r²SCAN can choose the wrong magnetic order, or give one to a crystal that really has none."], "caution": "Some of these results are doubtful; see the notes after them.", "values": {"electron_mass_mₑ": 17, "electron_masses_by_direction_mₑ": {"in the ab plane": 12, "along c": "over 50"}, "electron_density_of_states_mass_mₑ": 15, "effective_density_of_conduction_states_at_300_K_per_cm3": 1.4e+21, "distance_to_the_next_conduction_band_of_its_spin_eV": 0.0, "hole_mass_mₑ": 28, "hole_masses_by_direction_mₑ": {"in the ab plane": 44, "along c": 16}, "hole_density_of_states_mass_mₑ": 20, "effective_density_of_valence_states_at_300_K_per_cm3": 2.2e+21, "distance_to_the_next_valence_band_of_its_spin_eV": 0.0}, "structure": {"cell": {"a": 4.739, "c": 9.983}, "sites": [["Ag", "2a", 0, 0, 0], ["Zn", "4e", 0, 0, 0.3303], ["F", "4f", 0.3118, 0.3118, 0], ["F", "8j", 0.2925, 0.2925, 0.3192]], "relaxed_in": "r²SCAN", "starting_structure": "a calculated one from the Alexandria database"}, "ground_state": {"method": "r²SCAN", "program": "dft", "energy_above_hull_meV_per_atom": 38, "magnetic_order": "antiferromagnetic"}, "notes_on_the_results": {"notes": ["Electrons: 12.5 mₑ in the ab plane and 83 along c, with a harmonic mean of 17.5. Their density-of-states mass, with all bands and valleys, is 14.8 mₑ. At the edge's own wavevector, the next band of its spin lies 0.03 eV higher. Among the states within 0.1 eV of the edge, that vertical distance falls to zero.", "The gap of these bands, 0.75 eV, is well under HSE06's, 2.53, so their edges may be other states than the real ones, or have other shapes.", "The magnetic cell is twice as large as the crystal's primitive cell. That folds the bands, so the next band can be the same one, brought from another wavevector.", "The remaining notes are on the crystal's structure and ground state.", "Without a U, the gap in r²SCAN of a compound with moments on an open d shell can be several times too narrow."]}, "run_times": {"this_property": ["r²SCAN single point with band energies, 8 runs (36 atoms, 96 k-points, spin-polarised): from 36 s (bands at 1 k-point) to 3.2 min (bands at 160 k-points) on 16 vCPUs (AMD EPYC), summing to 17 min.", "BoltzTraP2, band interpolation and Boltzmann transport (36 atoms, 16 bands, 147 irreducible k-points): 8 s on 4 vCPUs (AMD EPYC).", "Together these used 4.6 vCPU-hours."]}}